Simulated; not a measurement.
{"formula": "Al2Ge2O7", "space_group": "C2/m", "property": "infrared spectrum", "method": {"name": "r²SCAN, from the harmonic vibrations at Γ and the Born charges", "program": "dft", "known_error": "In our tests of r²SCAN on 200 measured infrared and Raman lines of 41 crystals, half of the frequencies were within 1.6% and nine in ten within 7%, soft ones worst, but no intensity was compared with a measurement."}, "notes": ["By symmetry, the optical modes are 8Ag + 7Bg, seen in Raman spectra alone; and 6Au + 9Bu, seen in infrared spectra alone.", "Only a few kinds of bond are examined in naming a mode's motion, so it may also stretch others.", "The lines are at their harmonic, transverse frequencies, and a negative one is imaginary. Stability away from Γ wasn't calculated. Intensities are areas, averaged over directions and for a mole of the formula as it's written. A relative one has the largest as 100, and is null where symmetry forbids the line. Brackets give the direction of the field that is absorbed. Only the main shares of the kinetic energy are given.", "The remaining notes are on the crystal's structure and ground state.", "The gap in r²SCAN is typically 20 to 30% too narrow, by our tests."], "caution": "Some of these results are doubtful; see the notes after them.", "structure": {"cell": {"a": 5.969, "b": 8.294, "c": 4.853, "beta": 102.15}, "sites": [["Al", "4g", 0, 0.3116, 0], ["Ge", "4i", 0.25, 0, 0.39], ["O", "2c", 0, 0, 0.5], ["O", "4i", 0.43, 0, 0.7416], ["O", "8j", 0.2336, 0.1797, 0.1958]], "relaxed_in": "r²SCAN", "starting_structure": "a calculated one from the Open Quantum Materials Database"}, "values": {"infrared_active_lines": 15, "strongest_line_cm-1": null, "as_calculated_for_the_unstable_structure": {"strongest_line_cm-1": 337, "its_intensity_km_per_mol": 1220, "total_intensity_km_per_mol": 8429, "highest_polar_longitudinal_frequency_cm-1": 1192, "lines": [{"frequency_cm-1": -85, "symmetry": "Au (∥ b)", "relative_intensity": 4, "raman_active": false, "kinetic_energy": "O 98%"}, {"frequency_cm-1": -43, "symmetry": "Bu (⊥ b)", "relative_intensity": 12, "raman_active": false, "kinetic_energy": "O 81%"}, {"frequency_cm-1": 135, "symmetry": "Bg", "relative_intensity": null, "raman_active": true, "kinetic_energy": "O 57%, Ge 40%"}, {"frequency_cm-1": 179, "symmetry": "Bu (⊥ b)", "relative_intensity": 11, "raman_active": false, "kinetic_energy": "O 52%, Ge 24%, Al 24%"}, {"frequency_cm-1": 253, "symmetry": "Bg", "relative_intensity": null, "raman_active": true, "kinetic_energy": "O 56%, Al 34%"}, {"frequency_cm-1": 262, "symmetry": "Ag", "relative_intensity": null, "raman_active": true, "kinetic_energy": "Ge 76%, O 16%"}, {"frequency_cm-1": 280, "symmetry": "Bg", "relative_intensity": null, "raman_active": true, "kinetic_energy": "Al 88%"}, {"frequency_cm-1": 282, "symmetry": "Au (∥ b)", "relative_intensity": 12, "raman_active": false, "kinetic_energy": "O 92%"}, {"frequency_cm-1": 284, "symmetry": "Bu (⊥ b)", "relative_intensity": 62, "raman_active": false, "kinetic_energy": "O 78%, Ge 22%"}, {"frequency_cm-1": 331, "symmetry": "Ag", "relative_intensity": null, "raman_active": true, "kinetic_energy": "O 69%, Ge 28%"}, {"frequency_cm-1": 336, "symmetry": "Bg", "relative_intensity": null, "raman_active": true, "kinetic_energy": "O 69%, Ge 28%"}, {"frequency_cm-1": 337, "symmetry": "Bu (⊥ b)", "relative_intensity": 100, "raman_active": false, "kinetic_energy": "Al 62%, O 35%"}, {"frequency_cm-1": 354, "symmetry": "Ag", "relative_intensity": null, "raman_active": true, "kinetic_energy": "O 65%, Al 21%"}, {"frequency_cm-1": 384, "symmetry": "Ag", "relative_intensity": null, "raman_active": true, "kinetic_energy": "O 61%, Ge 35%"}, {"frequency_cm-1": 391, "symmetry": "Au (∥ b)", "relative_intensity": 6, "raman_active": false, "kinetic_energy": "Al 55%, Ge 26%, O 19%"}, {"frequency_cm-1": 402, "symmetry": "Au (∥ b)", "relative_intensity": 64, "raman_active": false, "kinetic_energy": "O 76%, Al 24%"}, {"frequency_cm-1": 439, "symmetry": "Bu (⊥ b)", "relative_intensity": 72, "raman_active": false, "kinetic_energy": "O 86%"}, {"frequency_cm-1": 472, "symmetry": "Ag", "relative_intensity": null, "raman_active": true, "kinetic_energy": "Al 61%, Ge 23%, O 15%"}, {"frequency_cm-1": 506, "symmetry": "Bu (⊥ b)", "relative_intensity": 62, "raman_active": false, "kinetic_energy": "Al 64%, O 24%"}, {"frequency_cm-1": 508, "symmetry": "Bg", "relative_intensity": null, "raman_active": true, "kinetic_energy": "Al 57%, O 30%"}, {"frequency_cm-1": 551, "symmetry": "Bg", "relative_intensity": null, "raman_active": true, "kinetic_energy": "O 85%"}, {"frequency_cm-1": 554, "symmetry": "Ag", "relative_intensity": null, "raman_active": true, "kinetic_energy": "O 82%, Ge 16%"}, {"frequency_cm-1": 570, "symmetry": "Au (∥ b)", "relative_intensity": 39, "raman_active": false, "kinetic_energy": "O 90%"}, {"frequency_cm-1": 647, "symmetry": "Bu (⊥ b)", "relative_intensity": 75, "raman_active": false, "kinetic_energy": "O 84%, Ge 16%", "motion": "stretches Ge–O"}, {"frequency_cm-1": 768, "symmetry": "Ag", "relative_intensity": null, "raman_active": true, "kinetic_energy": "O 96%", "motion": "stretches Ge–O"}, {"frequency_cm-1": 786, "symmetry": "Au (∥ b)", "relative_intensity": 82, "raman_active": false, "kinetic_energy": "O 90%", "motion": "stretches Ge–O"}, {"frequency_cm-1": 786, "symmetry": "Bu (⊥ b)", "relative_intensity": 32, "raman_active": false, "kinetic_energy": "O 94%", "motion": "stretches Ge–O"}, {"frequency_cm-1": 905, "symmetry": "Bg", "relative_intensity": null, "raman_active": true, "kinetic_energy": "O 92%", "motion": "stretches Ge–O"}, {"frequency_cm-1": 910, "symmetry": "Ag", "relative_intensity": null, "raman_active": true, "kinetic_energy": "O 97%", "motion": "stretches Ge–O"}, {"frequency_cm-1": 1138, "symmetry": "Bu (⊥ b)", "relative_intensity": 57, "raman_active": false, "kinetic_energy": "O 94%", "motion": "stretches Ge–O"}]}}, "ground_state": {"method": "r²SCAN", "program": "dft", "energy_above_hull_meV_per_atom": 123, "magnetic_order": "none"}, "notes_on_the_results": {"notes": ["The second strongest line, at 786 cm⁻¹, is 82% as strong as the strongest, so a small error could make them change places. No line or strength counts as a value, since the structure is unstable.", "The Born charges, as means over directions and each element's atoms, are 3.15 for Al, 3.61 for Ge and −1.93 for O. A line's dipole needn't follow from the mean Born charges, since their principal values run from −3.39 to −1.21 for O.", "An imaginary frequency means that in r²SCAN the crystal would distort along that vibration. Moving the atoms along the vibration at 85i cm⁻¹ would lower the space group to C2.", "The remaining notes are on the crystal's structure and ground state.", "Another structure of this formula, a measured one (COD 1001676) in space group C2/c, lies 95 meV per atom below the crystal."]}, "run_times": {"this_property": ["r²SCAN DFPT Γ-point phonons, permittivity and Born charges with their ground state (11 atoms, 80 k-points, further k-points of its own for the field's response): 19 s on 16 vCPUs (AMD EPYC)."]}}